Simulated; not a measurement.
{"formula": "K2UZrS6", "space_group": "P2_1/c", "property": "Bader charges", "method": {"name": "r²SCAN+rVV10, with Bader's analysis of the density", "program": "our DFT code", "known_error": "In our tests on over 100 crystals, our DFT code's and VASP's mean charges of an element differed by 0.01 e in the median, and by about 0.3 e at most, in perchlorates, where our DFT code's match a calculation with all the electrons."}, "notes": ["A Bader charge is not an oxidation state: in a salt it's usually smaller, and in an alloy it also counts how the atoms share the space.", "Our own script averages the atoms' charges, and gives any maximum of the density on a bond between two like atoms of a non-metal or metalloid to those atoms.", "The values leave out spin–orbit coupling.", "The remaining notes are on the crystal's structure and ground state.", "With spin–orbit coupling a gap in r²SCAN+rVV10 is usually too narrow, so it needn't be nearer the real one than the gap without."], "caution": "The crystal's structure or ground state is in some doubt; see the notes after the results.", "structure": {"cell": {"a": 7.064, "b": 7.092, "c": 12.278, "beta": 125.07}, "sites": [["K", "4e", 0.2564, 0.0311, 0.7504], ["U", "2a", 0, 0, 0], ["Zr", "2d", 0.5, 0, 0.5], ["S", "4e", 0.1955, 0.0043, 0.2497], ["S", "4e", 0.2419, 0.7155, 0.0273], ["S", "4e", 0.3124, 0.215, 0.0278]], "relaxed_in": "r²SCAN+rVV10", "starting_structure": "a calculated one from the Alexandria database"}, "values": {"mean_charges_e": {"K": 0.84, "U": 2.2, "Zr": 2.2, "S": -1.01}, "mean_basin_volumes_Å3": {"K": 20.5, "U": 17.3, "Zr": 12.5, "S": 30.1}}, "ground_state": {"method": "r²SCAN+rVV10", "program": "our DFT code", "energy_above_hull_meV_per_atom": 75, "magnetic_order": "none"}, "notes_on_the_results": {"notes": ["The remaining notes are on the crystal's structure and ground state.", "At its size, the gap in r²SCAN+rVV10 is typically 20 to 40% too narrow, by our tests, and can be under half the real one."]}, "run_times": {"this_property": ["Our DFT code, r²SCAN+rVV10 single point with Bader charges (20 atoms, 72 k-points): 28 s on 16 vCPUs (Intel Xeon)."]}}